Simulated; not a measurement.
{"reaction": "Ir(acac)(chd) → Ir(chd) + acac", "what": "Loss of acac from (acetylacetonato)(1,3-cyclohexadiene)iridium as a radical, in the gas", "ligands": {"acac": "acetylacetonato", "chd": "1,3-cyclohexadiene"}, "about": "Each species is calculated as one uncharged molecule in vacuum, in its lowest form found, whatever its form in a real solid, liquid or vapour. Molecules are chosen to fill series, and some have never been made.", "series": ["Loss of acac from M(acac)(chd) as a radical, in the gas", "Loss of X from Ir(chd)X as a radical, in the gas", "Loss of acac from Ir(acac)Z (Z neutral) as a radical, in the gas"], "method": {"program": "The DFT code, in Gaussian basis sets, with all electrons and scalar relativity (X2C).", "structures": "Shapes, conformers and spins were searched with the learned potential OrbMol-v2. The lowest few of each spin were then relaxed in PBE0-D3(BJ), which also gave the harmonic vibrations. That used x2c-TZVPPall on C and H, and the energies' basis on other atoms.", "energies": "Single points on those structures, each with a search for lower electronic states, in x2c-TZVPPall (quadruple zeta from K on) with added diffuse functions, and with no counterpoise correction. Open shells are unrestricted, and so is a singlet where that lowers it. Each species has the spin that is lowest in ωB97M-V, which is the main method. ωB97M(2) is a double hybrid. Its second-order term can fail badly for a partly filled d shell, above all in the first row.", "CCSD(T)": "On restricted Hartree–Fock orbitals, in x2c-TZVPPall, plus MP2's change on going to x2c-QZVPPall with added diffuse functions. Hf to Hg instead have cc-pwCVTZ-PP and cc-pwCVQZ-PP, with core potentials. The valence is correlated, with any shells just under it, and the rest is frozen. It isn't extrapolated to a complete basis.", "thermal_terms": "An ideal gas at 1 bar, of rigid rotors with PBE0-D3(BJ)'s unscaled harmonic vibrations. The entropy of modes under about 100 cm⁻¹ is damped by Grimme's formula. Only one conformer counts, so entropies and free energies of floppy molecules are rough. All the methods share these terms, and the spin–orbit shift.", "charges_and_bond_orders": "Intrinsic charges and spin populations come from the DFT code's own form of intrinsic atomic orbitals, and bond orders are Wiberg–Mayer indices in similar orbitals.", "spin_orbit_coupling": "Its shift is that of self-consistent two-component PBE0, in a triple-zeta basis with spin–orbit core potentials on heavy atoms. A light degenerate radical has its first-order lowering instead, and a free F, Cl or Br atom has its hydride's shift plus that lowering (an atom's from the DFT code's built-in PBE atom)."}, "check_against_measurements": "This reaction counts as unchecked, as the check had too few cases like it. On 30 measured transition metals' bond enthalpies (nearly all to F, Cl or methyl, and none of them to Zr or Hf), ωB97M-V is off by a mean of 18 kJ/mol (4.8%), and passes the marks that were set beforehand.", "check_of_the_search": "Of 139 random reactions that were searched again, with 2.5 times the effort and other random starts, 0 of 263 species and 2 of 32 saddles came out over 4 kJ/mol lower. The largest fall in a barrier was 41 kJ/mol (13%). The reaction enthalpies moved by a mean of 0.1 kJ/mol (0.04%). That leaves out 1 whose repeat hadn't ended.", "products_less_reactants": {"enthalpy_at_298_K_kJ_per_mol": {"ωB97M-V": 500.3, "PBE0-D3(BJ)": 492.4, "r²SCAN-D4": 492.5, "ωB97M(2)": 516.2, "CCSD(T)": 496.1}, "agreement": "The 5 values agree on its sign. They span 24 kJ/mol, or 5% of ωB97M-V's.", "its_parts_kJ_per_mol": {"ωB97M-V electronic energy": 522.7, "spin–orbit shift": -8.8, "PBE0-D3(BJ) zero-point energy": -15.9, "heating to 298 K": 2.3}, "PBE0-D3(BJ)_entropy_at_298_K_J_per_mol_K": 223, "ωB97M-V_Gibbs_energy_at_1_bar_kJ_per_mol": {"298 K": 434, "500 K": 387, "700 K": 340}, "D3(BJ)_dispersion's_part_of_PBE0's_value_kJ_per_mol": 15.8}, "the_broken_bond_in_PBE0-D3(BJ)": {"ligand": "acac", "binds": "by 2 of its 2 possible donor atoms", "distances_Å": {"Ir–O": [2.03, 2.03]}, "sum_of_those_bonds'_orders": 0.78, "ligand's_intrinsic_charge_e": -0.49, "ligand's_Bader_charge_e": -0.63, "electronic_energy_to_part_the_unrelaxed_fragments_kJ_per_mol": 593, "their_relaxation_afterwards_kJ_per_mol": {"the rest": -15, "the ligand": -63}}, "ceilings_on_the_rate": {"method": "A rough ceiling, as no path was searched: the equilibrium constant, times the rate at which the two products would rejoin if every collision of hard spheres 5 Å across did so, and at most kT/h. A barrier to rejoining, a change of spin or the need to line up makes the real rate lower, perhaps by powers of ten. It's the forward rate alone, in the high-pressure limit, so a small molecule at a reactor's pressure can be far slower, and a surface far faster. The rates aren't checked against measurements, and an error of 10 kJ/mol changes one 8-fold at 300 °C. The methods share their entropies, whose error can be tenfold too, and isn't in the spread.", "200 °C": {"log10_of_the_rate_per_s": {"ωB97M-V": -33.7, "PBE0-D3(BJ)": -32.9, "r²SCAN-D4": -32.9, "ωB97M(2)": -35.5, "CCSD(T)": -33.3}, "spread_across_methods_in_powers_of_ten": 2.6, "in_ωB97M-V": {"set_by": "the products' parting", "ΔH_kJ_per_mol": 499, "log10_of_the_prefactor_of_exp(−ΔH/RT)_per_s": 21.4}}, "300 °C": {"log10_of_the_rate_per_s": {"ωB97M-V": -24.1, "PBE0-D3(BJ)": -23.4, "r²SCAN-D4": -23.4, "ωB97M(2)": -25.5, "CCSD(T)": -23.7}, "spread_across_methods_in_powers_of_ten": 2.2, "in_ωB97M-V": {"set_by": "the products' parting", "ΔH_kJ_per_mol": 499, "log10_of_the_prefactor_of_exp(−ΔH/RT)_per_s": 21.4}}, "400 °C": {"log10_of_the_rate_per_s": {"ωB97M-V": -17.3, "PBE0-D3(BJ)": -16.7, "r²SCAN-D4": -16.7, "ωB97M(2)": -18.5, "CCSD(T)": -17.0}, "spread_across_methods_in_powers_of_ten": 1.8, "in_ωB97M-V": {"set_by": "the products' parting", "ΔH_kJ_per_mol": 498, "log10_of_the_prefactor_of_exp(−ΔH/RT)_per_s": 21.3}}}, "species": [{"species": "Ir(acac)(chd)", "name": "(acetylacetonato)(1,3-cyclohexadiene)iridium", "formula": "C11H15IrO2", "spin": "singlet", "spins_tried": ["singlet", "triplet"], "starts_relaxed": {"by the learned potential": 54, "by DFT, until clearly higher": 2}, "in_PBE0-D3(BJ)": {"bonds_to_the_centre": [{"ligand": "acac", "count": 1, "binds": "by 2 of its 2 possible donor atoms", "distances_Å": {"Ir–O": [2.03, 2.03]}, "sum_of_those_bonds'_orders": 0.78, "ligand's_intrinsic_charge_e": -0.49}, {"ligand": "chd", "count": 1, "binds": "by 4 of its 4 possible donor atoms", "distances_Å": {"Ir–C": [2.069, 2.069, 2.102, 2.103]}, "sum_of_those_bonds'_orders": 2.21, "ligand's_intrinsic_charge_e": -0.21}], "angles_degrees": {"O–Ir–O": [88], "O–Ir–chd": [136]}, "centre's_charge_e": {"intrinsic": 0.69, "Bader": 0.77}, "dipole_moment_D": 1.6, "highest_filled_level_eV": -5.8, "orbital_gap_eV": 4.62, "zero_point_energy_kJ_per_mol": 627.4, "entropy_at_298_K_J_per_mol_K": 499, "strongest_harmonic_infrared_bands_[cm⁻¹,km/mol]": [[1444, 116], [1473, 71], [1585, 388], [1628, 450], [3038, 95]], "atoms_Å": "Ir 0.000 0.000 0.000; C -3.749 0.143 -2.137; C -2.811 0.210 -0.971; O -1.594 -0.016 -1.256; C -3.310 0.488 0.301; C -2.545 0.514 1.466; C -3.211 0.758 2.785; O -1.290 0.332 1.531; H -3.703 -0.856 -2.576; H -4.776 0.365 -1.856; H -3.421 0.847 -2.904; H -4.373 0.654 0.396; H -4.283 0.920 2.684; H -3.034 -0.096 3.440; H -2.756 1.629 3.261; C 2.005 -2.017 0.807; C 1.846 -2.201 -0.707; C 1.315 -0.939 -1.346; C 1.798 0.339 -0.965; C 1.951 0.511 0.459; C 1.590 -0.626 1.224; H 1.388 -2.740 1.345; H 3.039 -2.201 1.122; H 2.799 -2.474 -1.175; H 1.154 -3.018 -0.921; H 0.976 -1.038 -2.373; H 1.890 1.176 -1.645; H 2.162 1.484 0.887; H 1.475 -0.470 2.293"}}, {"species": "Ir(chd)", "name": "(1,3-cyclohexadiene)iridium", "formula": "C6H8Ir", "spin": "doublet", "⟨S²⟩_in_ωB97M-V": 0.764, "spins_tried": ["doublet", "quartet"], "starts_relaxed": {"by the learned potential": 46, "by DFT, until clearly higher": 3}, "in_PBE0-D3(BJ)": {"bonds_to_the_centre": [{"ligand": "chd", "count": 1, "binds": "by 4 of its 4 possible donor atoms", "distances_Å": {"Ir–C": [2.036, 2.036, 2.157, 2.157]}, "sum_of_those_bonds'_orders": 2.56, "ligand's_intrinsic_charge_e": -0.12}], "centre's_charge_e": {"intrinsic": 0.12, "Bader": 0.04}, "centre's_intrinsic_spin_population": 0.87, "dipole_moment_D": 2.04, "highest_filled_level_eV": -4.44, "orbital_gap_eV": 2.54, "zero_point_energy_kJ_per_mol": 325.8, "entropy_at_298_K_J_per_mol_K": 349, "strongest_harmonic_infrared_bands_[cm⁻¹,km/mol]": [[352, 32], [616, 40], [1026, 27], [3028, 24], [3041, 70]], "atoms_Å": "Ir 0.000 0.000 0.000; C 2.596 -0.512 1.221; C 2.865 -0.442 -0.287; C 1.762 0.346 -0.959; C 1.367 1.622 -0.391; C 1.120 1.557 0.987; C 1.315 0.229 1.538; H 3.420 -0.084 1.802; H 2.488 -1.549 1.542; H 3.833 0.022 -0.507; H 2.889 -1.445 -0.718; H 1.746 0.285 -2.046; H 1.106 2.493 -0.979; H 0.655 2.374 1.524; H 0.925 0.068 2.541"}}, {"species": "acac", "name": "the neutral radical of the acetylacetonato ligand", "formula": "C5H7O2", "smiles": "CC(=O)C=C(C)[O]", "spin": "doublet", "⟨S²⟩_in_ωB97M-V": 0.77}], "run_times": ["search over shapes, conformers and spins, with the learned potential OrbMol-v2, 3 runs (14 to 29 atoms): 49 to 290 s each on 4 vCPUs (AMD EPYC).", "PBE0-D3(BJ) relaxations and vibrations, in the DFT code (29 atoms): 426 s on 16 vCPUs (AMD EPYC).", "single points in four functionals, with PBE0's charges and bond orders, in the DFT code (29 atoms): 382 s on 16 vCPUs (AMD EPYC).", "PBE0-D3(BJ) relaxations and vibrations, in the DFT code (15 atoms): 421 s on 8 vCPUs (AMD EPYC).", "single points in four functionals, with PBE0's charges and bond orders, in the DFT code (15 atoms): 264 s on 8 vCPUs (AMD EPYC).", "PBE0-D3(BJ) relaxations and vibrations, in the DFT code (14 atoms): 62 s on 4 vCPUs (AMD EPYC).", "single points in four functionals, with PBE0's charges and bond orders, in the DFT code (14 atoms): 60 s on 4 vCPUs (AMD EPYC).", "PBE0 single points without and with spin–orbit coupling, in the DFT code (29 atoms): 25 s on 16 vCPUs (AMD EPYC).", "CCSD(T) in a triple-zeta basis, and MP2 in a quadruple-zeta one, in the DFT code (29 atoms): 110 s on one H200.", "PBE0 single points without and with spin–orbit coupling, in the DFT code (15 atoms): 80 s on 8 vCPUs (AMD EPYC).", "CCSD(T) in a triple-zeta basis, and MP2 in a quadruple-zeta one, in the DFT code, in which at least one calculation stopped for want of memory (15 atoms): 283 s on 16 vCPUs (AMD EPYC).", "CCSD(T) in a triple-zeta basis, and MP2 in a quadruple-zeta one, in the DFT code (15 atoms): 875 s on 32 vCPUs (AMD EPYC).", "PBE0 single points without and with spin–orbit coupling, in the DFT code (14 atoms): 97 s on 4 vCPUs (AMD EPYC).", "CCSD(T) in a triple-zeta basis, and MP2 in a quadruple-zeta one, in the DFT code (14 atoms): 330 s on 16 vCPUs (AMD EPYC).", "PBE0-D3(BJ) single points of the two unrelaxed fragments, in the DFT code (15 atoms): 28 s on 8 vCPUs (AMD EPYC)."]}